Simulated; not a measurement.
{"formula": "Hf5Te8", "space_group": "C2/m", "property": "relaxed structure and formation energy", "method": {"name": "r²SCAN+rVV10", "program": "dft", "known_error": "On compounds with a large volume per atom in our tests, it missed measured formation enthalpies by 0.06 eV per atom and volumes by 1.7% on average. Its competing phases and elements may have used one too. Put on one zero, their energies agreed within 0.13 meV per atom in nine of ten, but about one magnetic run in fifty ended in another state."}, "notes": ["A learned potential took the relaxation's first steps, and DFT finished it. No distortion of lower symmetry was looked for, except any that an order of spins or orbitals brings, so the crystal may be unstable against one.", "The values with spin–orbit coupling rest on a further run, with no atom moved. All the others leave it out.", "The hull is built from a list of measured and predicted phases of these elements, in the same method. Most of those were relaxed by a learned potential and then loosely by DFT, which in a few left the potential's cell as it was.", "In our tests the cohesive energies of 22 transition metals missed by 0.4 eV per atom on average, and a compound carries its elements' errors in proportion.", "The states at the Fermi level are averaged over about 0.1 eV.", "A label such as Hf1 counts that element's sites, in the structure's order.", "The formation energy is relative to hcp Hf and trigonal Te.", "Our list of phases has no other structure of this formula, so none was compared."], "structure": {"cell": {"a": 13.221, "b": 8.03, "c": 9.539, "beta": 133.43}, "sites": [["Hf", "2a", 0, 0, 0], ["Hf", "4h", 0, 0.2717, 0.5], ["Hf", "4i", 0.2521, 0, 0.0163], ["Te", "4i", 0.0444, 0, 0.3404], ["Te", "4i", 0.4496, 0, 0.6712], ["Te", "8j", 0.2039, 0.2605, 0.1727]], "relaxed_in": "r²SCAN+rVV10", "before_relaxation": {"source": "a guess, made by putting other elements into another crystal's structure, and relaxing or resizing it with learned potentials", "space_group": "C2/m", "cell": {"a": 13.331, "b": 8.148, "c": 9.614, "beta": 133.26}, "sites": [["Hf", "2a", 0, 0, 0], ["Hf", "4h", 0, 0.2701, 0.5], ["Hf", "4i", 0.2485, 0, 0.0096], ["Te", "4i", 0.0435, 0, 0.3407], ["Te", "4i", 0.4547, 0, 0.6733], ["Te", "8j", 0.2057, 0.2576, 0.1714]]}}, "values": {"formation_energy_eV_per_atom": -0.935, "energy_above_hull_meV_per_atom": 0, "cohesive_energy_eV_per_atom": 5.05, "band_gap_eV": 0.0, "states_at_fermi_level_per_eV_per_atom": 0.4, "unenhanced_sommerfeld_coefficient_mJ_per_K2_per_mol_of_atoms": 0.94, "density_g_per_cm3": 8.64, "volume_Å3_per_atom": 28.28, "magnetic_order": "none", "formation_energy_with_spin_orbit_eV_per_atom": -0.927, "band_gap_with_spin_orbit_eV": 0.0, "states_at_fermi_level_with_spin_orbit_per_eV_per_atom": 0.41, "dimensions_of_bonding": 3, "is_polar": false, "nearest_neighbours_Å": {"Hf–Te": 2.82}, "neighbours": {"Hf1": "6 Te at 2.87 Å and 2 Hf at 3.23 Å [HfTe₆ octahedron, angles 87 to 93°]", "Hf2": "6 Te (2 at 2.82, 2 at 2.89 and 2 at 2.94 Å) and 1 Hf at 3.67 Å [HfTe₆ octahedron, angles 84 to 99°]", "Hf3": "6 Te (3 at 2.88, 1 at 2.93 and 2 at 2.95 Å) and 1 Hf at 3.23 Å [HfTe₆ octahedron, angles 81 to 96°]", "Te1": "4 Hf (1 at 2.87, 1 at 2.93 and 2 at 2.94 Å)", "Te2": "3 Hf (2 at 2.82 and 1 at 2.88 Å)", "Te3": "4 Hf at 2.87 to 2.95 Å"}, "lowest_mixture_of_other_formulas": [{"formula": "HfTe2", "space_group": "P-3m1", "share_of_atoms": 0.808, "formation_energy_eV_per_atom": -0.981, "structure_is_from": "the Materials Project"}, {"formula": "Hf3Te2", "space_group": "I4/mmm", "share_of_atoms": 0.192, "formation_energy_eV_per_atom": -0.709, "structure_is_from": "the Materials Project"}], "energy_above_that_mixture_meV_per_atom": -6}, "notes_on_the_results": {"notes": ["The relaxed crystal is itself among the listed phases, one built by analogy with a form of Ti₅Te₈.", "No lower state came from starting with parallel or opposed spins. The first, coarse run had moments, which died in the relaxation."]}, "run_times": {"relaxation_and_ground_state": ["The learned potential PET-MAD, first guess at the structure, which DFT may not use (13 atoms): 13 s on 4 vCPUs (AMD EPYC).", "r²SCAN+rVV10 single point (13 atoms, 3×3×3 k-mesh, spin-polarised): 35 s on 4 vCPUs (AMD EPYC).", "r²SCAN+rVV10 single point, 11 runs: from 8 s (13 atoms, 96 k-points, light settings) to 68 s (13 atoms, 100 k-points, spin-polarised, light settings) on 16 vCPUs (AMD EPYC), summing to 5.2 min.", "r²SCAN+rVV10 relaxation, 2 runs (13 atoms, 96 k-points, spin-polarised, 6 steps): 40 to 49 s each on 16 vCPUs (AMD EPYC).", "r²SCAN+rVV10 single point with band energies (13 atoms, 5×5×5 k-mesh, bands at 185 k-points): 24 s on 16 vCPUs (AMD EPYC).", "r²SCAN+rVV10 single point with density of states (13 atoms, 45 k-points, 360-point k-mesh for the density of states): 20 s on 16 vCPUs (AMD EPYC).", "r²SCAN+rVV10+SOC single point with density of states (13 atoms, 45 k-points, 360-point k-mesh for the density of states): 70 s on 16 vCPUs (AMD EPYC).", "Together these used 2.3 vCPU-hours."]}}